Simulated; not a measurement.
{"formula": "Rb2AuF6", "space_group": "C2/m", "property": "altermagnetism and spin splitting", "method": {"name": "r²SCAN", "program": "dft", "known_error": "Its classing of a given order agreed with a second analysis for all 137 antiferromagnets in our tests, so it is as sure as the calculated order and structure."}, "notes": ["The values leave out spin–orbit coupling.", "The remaining notes are on the crystal's structure and ground state.", "r²SCAN can choose the wrong magnetic order, or give one to a crystal that really has none."], "caution": "The crystal's structure or ground state is in some doubt; see the notes after the results.", "structure": {"cell": {"a": 10.746, "b": 5.869, "c": 4.772, "beta": 89.87}, "sites": [["Rb", "4i", 0.3278, 0, 0.7151], ["Au", "2a", 0, 0, 0], ["F", "4i", 0.1755, 0, 0.2217], ["F", "8j", 0.0735, 0.2396, 0.7728]], "relaxed_in": "r²SCAN", "starting_structure": "a calculated one from the Alexandria database"}, "values": {"is_altermagnet": false, "largest_spin_moment_within_a_sphere_μB": 0.39}, "ground_state": {"method": "r²SCAN", "program": "dft", "energy_above_hull_meV_per_atom": 0, "magnetic_order": "antiferromagnetic"}, "notes_on_the_results": {"notes": ["In the calculated order, spins are parallel out to 5.87 Å, and opposed in all of the Au–Au pairs at 6.12 Å and in none at 7.56 Å. The real crystal's pattern can be another.", "It isn't an altermagnet, since a translation takes one spin's atoms to the other's, which makes the two spins' bands the same at every k-point. None of the orders that were searched is one.", "The remaining notes are on the crystal's structure and ground state.", "Without a U, the gap in r²SCAN of a compound with moments on an open d shell can be several times too narrow."]}}